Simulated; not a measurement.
{"formula": "Na3CoF7", "space_group": "Cm", "property": "magnetic ground state among collinear orders", "method": {"name": "r²SCAN+U (U = 2.3 eV on Co)", "program": "dft", "known_error": "On oxides and halides with a U in our tests, it told rightly whether a magnet has a net moment or is an antiferromagnet in 158 of 184, missed measured ordered moments by 0.3 μB on average, and gave an order to 10 of 11 that really have none. Its competing phases and elements may have used any of our builds. Put on one zero, their energies agreed within 0.13 meV per atom in nine of ten, but about one magnetic run in fifty ended in another state."}, "notes": ["The moments are spins alone, and a site's is that within a sphere whose radius is about 0.4 of its atom's shortest bond.", "A label such as F3 counts that element's sites, in the structure's order.", "In our tests on five chlorides and bromides, the gap in r²SCAN with a U was up to 1.5 eV too narrow. We have tested no fluoride, whose gap may be several eV too narrow."], "caution": "Some of these results are doubtful; see the notes after them.", "structure": {"cell": {"a": 7.457, "b": 7.377, "c": 5.632, "beta": 115.81}, "sites": [["Na", "2a", 0, 0, 0], ["Na", "4b", 0.01, 0.2735, 0.5345], ["Co", "2a", 0.4995, 0, 0.0276], ["F", "2a", 0.3496, 0, 0.2107], ["F", "2a", 0.6545, 0, 0.8526], ["F", "2a", 0.979, 0, 0.6097], ["F", "4b", 0.1432, 0.3226, 0.2403], ["F", "4b", 0.3537, 0.1726, 0.8086]], "relaxed_in": "r²SCAN+U (U = 2.3 eV on Co)", "starting_structure": "a calculated one from the Open Quantum Materials Database"}, "values": {"magnetic_order": "ferromagnetic", "kind_of_order_is_decided_in_this_method": false, "net_moment_μB_per_formula_unit": 1.0, "magnetisation_T": 0.084, "site_moments_μB": {"Co": 0.84, "F3": 0.03}, "list_of_orders": [{"order": "spins opposed in half of the Co–Co pairs at 5.24 Å and all at 5.63 Å", "energy_meV_per_magnetic_atom": -0.2}, {"order": "spins opposed in all of the Co–Co pairs at 5.24 Å and none at 5.63 Å", "energy_meV_per_magnetic_atom": -0.2}, {"order": "parallel spins", "energy_meV_per_magnetic_atom": 0}, {"order": "spins opposed in all of the Co–Co pairs at 5.24 Å and all at 5.63 Å", "energy_meV_per_magnetic_atom": 0.2}]}, "ground_state": {"method": "r²SCAN+U", "program": "dft", "energy_above_hull_meV_per_atom": 61}, "notes_on_the_results": {"notes": ["By their coarse meshes of k-points, the list's energies can be several meV off.", "The lowest orders that were compared lie within 1 meV per magnetic atom of each other, so in this method the crystal would order only below about 10 K, if at all, unless other pairs of spins couple more strongly.", "The magnetic order is undecided, since the lowest states are too close to rank with confidence. One of them has opposed spins and no net moment, and the values are for another.", "No state is clearly lower than this one, of those found from 11 collinear starts. The list's distances and energies, per Co, are from rougher runs with fewer k-points, on the structure relaxed from parallel spins. With the full k-points, and relaxed only where that promised a gain, the best other state lies 0.2 meV per Co lower. That is so slight that parallel spins are shown by convention. In the rougher runs, an opposed order at +0.2 meV per Co has a gap in r²SCAN+U that is 0.13 eV wider than parallel spins'. The list leaves out further states, from +0.3 up.", "The electrons with a U may settle in several states, and this is the lowest that a search found in this cell. A run that starts from free atoms' orbitals, with high parallel spins, ends instead in another insulating state with moments of 3.4 μB. That lies 62 meV per atom above the lowest state that a search of the orbitals finds, with both on a starting guess that a learned potential had relaxed and DFT hadn't."]}}